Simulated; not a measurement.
{"series": "The Al adatom on Al3Zr (L12)", "what_changes": "the face", "about": "These values are gathered from the members' own records, and the series may have further members that aren't given here. A pair of members is compared in the methods that have both. The methods disagree on it if two put it in opposite orders, each by more than any stated margin, and it's otherwise too close to tell if one is within that margin. Signs are counted likewise. A percentage is null where the mean size is within the margin. Agreement between methods doesn't show that they're right.", "quantities": [{"quantity": "its migration barrier in the easiest direction, in eV", "methods_and_checks": ["Plane-wave DFT, on the structures of each member's meta-GGA, which began from a learned potential's search. PBEsol and RPBE are single points. A migration barrier is the highest saddle of the lowest route found on which the defect advances without end, over the lowest form that has the same atoms, which needn't lie on that route. The faces are bare and relaxed, and are ideal cuts unless a note says otherwise. A plane's energy here is the mean of an ideal cut's two sides, so a single face of another plane can be lower. This method missed its lab check. The main method differed from 11 measured barriers of a metal's own adatom, on faces of Al, Cu, Ir, Rh and W, by 22% on average (9 too high), and gave no value for 1 more. Our limit for passing is 20%. Vacancies, formation energies and compounds' faces are unchecked."], "members": [{"member": "(100)", "note": "Its cell has 80 sites.", "r²SCAN": 0.32, "PBEsol": 0.39, "RPBE": 0.34}, {"member": "(110)", "note": "Its cell has 84 sites.", "r²SCAN": 0.44, "PBEsol": 0.36, "RPBE": 0.34}, {"member": "(111)", "note": "Its cell has 60 sites.", "r²SCAN": 0.49, "PBEsol": 0.32, "RPBE": 0.37}], "agreement": {"margin": 0.05, "all methods": {"on_each_member's_sign": {"agree": 3, "disagree": 0}, "on_each_pair's_order": {"agree": 0, "disagree": 1, "too_close_to_tell": 2}}, "PBEsol against r²SCAN": {"on_each_member's_sign": {"agree": 3, "disagree": 0}, "on_each_pair's_order": {"agree": 0, "disagree": 1, "too_close_to_tell": 2}, "mean_difference": -0.06, "mean_absolute_difference_as_percent_of_the_mean_size": 25.6, "mean_absolute_difference_in_changes_between_members_as_percent_of_their_mean_size": 141.2}, "RPBE against r²SCAN": {"on_each_member's_sign": {"agree": 3, "disagree": 0}, "on_each_pair's_order": {"agree": 0, "disagree": 0, "too_close_to_tell": 3}, "mean_difference": -0.0667, "mean_absolute_difference_as_percent_of_the_mean_size": 19.2, "mean_absolute_difference_in_changes_between_members_as_percent_of_their_mean_size": 82.4}}}, {"quantity": "its activation energy in the easiest direction, with its effective formation from the bulk at the exact composition, in eV", "methods_and_checks": ["Plane-wave DFT, on the structures of each member's meta-GGA, which began from a learned potential's search. PBEsol and RPBE are single points. A migration barrier is the highest saddle of the lowest route found on which the defect advances without end, over the lowest form that has the same atoms, which needn't lie on that route. The faces are bare and relaxed, and are ideal cuts unless a note says otherwise. A plane's energy here is the mean of an ideal cut's two sides, so a single face of another plane can be lower. This method missed its lab check. The main method differed from 11 measured barriers of a metal's own adatom, on faces of Al, Cu, Ir, Rh and W, by 22% on average (9 too high), and gave no value for 1 more. Our limit for passing is 20%. Vacancies, formation energies and compounds' faces are unchecked."], "members": [{"member": "(100)", "note": "Its cell has 80 sites.", "r²SCAN": 1.43, "PBEsol": 1.44, "RPBE": 1.32}, {"member": "(110)", "note": "Its cell has 84 sites.", "r²SCAN": 0.9, "PBEsol": 0.84, "RPBE": 0.76}, {"member": "(111)", "note": "Its cell has 60 sites.", "r²SCAN": 1.35, "PBEsol": 1.31, "RPBE": 1.24}], "agreement": {"margin": 0.05, "all methods": {"on_each_member's_sign": {"agree": 3, "disagree": 0}, "on_each_pair's_order": {"agree": 3, "disagree": 0}}, "PBEsol against r²SCAN": {"on_each_member's_sign": {"agree": 3, "disagree": 0}, "on_each_pair's_order": {"agree": 3, "disagree": 0}, "mean_difference": -0.03, "mean_absolute_difference_as_percent_of_the_mean_size": 3.0, "mean_absolute_difference_in_changes_between_members_as_percent_of_their_mean_size": 13.2}, "RPBE against r²SCAN": {"on_each_member's_sign": {"agree": 3, "disagree": 0}, "on_each_pair's_order": {"agree": 3, "disagree": 0}, "mean_difference": -0.12, "mean_absolute_difference_as_percent_of_the_mean_size": 9.8, "mean_absolute_difference_in_changes_between_members_as_percent_of_their_mean_size": 5.7}}}]}